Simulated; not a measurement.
{"formula": "RbK3(O2)3", "space_group": "R-3c", "property": "band gap", "method": {"name": "HSE06, without phonons or spin–orbit coupling", "program": "dft", "known_error": "In our tests HSE06 and r²SCAN disagreed on which magnets are half-metals, as on Co₂MnSi and Co₂FeSi, and we have no test of one spin's gap against measurement."}, "notes": ["HSE06 exaggerates a metal's splitting of the spins, and can make a half-metal of one that really has no such gap, or no moments.", "The calculation keeps the crystal's symmetry, so it could miss a gap that needs orbitals or charges to order, or atoms to pair.", "The remaining notes are on the crystal's structure and ground state.", "r²SCAN can give a metal moments that are too large, or that the real one lacks, and can choose the wrong order."], "caution": "The crystal's structure or ground state is in some doubt; see the notes after the results.", "structure": {"cell": {"a": 13.235, "c": 7.859}, "sites": [["Rb", "6b", 0, 0, 0], ["K", "18e", 0.4802, 0, 0.25], ["O", "36f", 0.032, 0.2048, 0.3243]], "relaxed_in": "r²SCAN", "starting_structure": "a calculated one from the Alexandria database"}, "values": {"band_gap_eV": 0.0, "gap_of_one_spin_eV": 4.73, "sizes_of_the_largest_moments_within_atomic_spheres_μB": {"O": 0.23}}, "ground_state": {"method": "r²SCAN", "program": "dft", "energy_above_hull_meV_per_atom": 41, "band_gap_eV": 0.0, "magnetic_order": "ferromagnetic", "kind_of_order_is_decided_in_this_method": false}, "notes_on_the_results": {"notes": ["It is a half-metal in HSE06: the majority spin has a gap of 4.73 eV, with the Fermi level about 1.9 eV above the gap's lower edge.", "In r²SCAN it is a half-metal too.", "The remaining notes are on the crystal's structure and ground state.", "Started from a learned potential's guess instead, DFT relaxes the crystal into another form, with space group C2/c and 19.17 Å³ per atom, which is 15 meV per atom lower, and which the energy above the hull doesn't count.", "The magnetic order is undecided, since the lowest states are too close to rank with confidence.", "The crystal's O₂ or O₃ groups have unpaired electrons, which r²SCAN spreads into a band. The superoxides of K, Rb and Cs are really insulators (Kováčik et al., 2012, arXiv:1206.1423), and this crystal may well be one too."]}, "run_times": {"this_property": ["HSE06 single point with band energies (20 atoms, 54 k-points, bands at 8 k-points, spin-polarised): 61 s on 16 vCPUs (AMD EPYC)."]}}